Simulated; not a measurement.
{"formula": "Ti2CoCu", "space_group": "P4/mmm", "property": "electric field gradients and quadrupole couplings", "method": {"name": "r²SCAN", "program": "dft", "known_error": "In our tests on 74 crystals, none a known magnet or with a U, 83 quadrupole couplings lay typically 10% from the measured ones, but small ones can be far off, and in four salts with nearly degenerate d orbitals Fe's Mössbauer splittings were mostly 1.6 to 3 times too large."}, "notes": ["The gradients are for atoms at rest. Vzz is the tensor's principal value of largest size. A coupling is the size of eQVzz/h, for the isotope's tabulated quadrupole moment Q (Stone, IAEA, INDC(NDS)-0833, 2021).", "The gradients are those of the magnetic state, whose order, uneven filling of the orbitals or slight distortion can give a site a gradient or an asymmetry that the structure's symmetry forbids. Where it makes a site's atoms differ, the largest is given. An NQR line leaves out the hyperfine field of that order, which would split it.", "The remaining notes are on the crystal's structure and ground state.", "r²SCAN puts the magnetic metals Cr, Fe and Co too low in energy beside many of their compounds, so one that has been made can seem unstable, most of all where that element is among its competing phases.", "r²SCAN can give a metal moments that are too large, or that the real one lacks, and can choose the wrong order."], "caution": "Some of these results are doubtful; see the notes after them.", "structure": {"cell": {"a": 4.293, "c": 3.018}, "sites": [["Ti", "2e", 0, 0.5, 0.5], ["Co", "1a", 0, 0, 0], ["Cu", "1c", 0.5, 0.5, 0]], "relaxed_in": "r²SCAN", "starting_structure": "a calculated one from the Alexandria database"}, "values": {"sites": {"Ti": {"Vzz_1e21_V_per_m2": 0.96, "asymmetry": 0.47, "isotope": "49Ti", "quadrupole_coupling_size_MHz": 5.75, "highest_NQR_line_MHz": 1.2}, "Co": {"Vzz_1e21_V_per_m2": -0.8, "asymmetry": 0.0, "isotope": "59Co", "quadrupole_coupling_size_MHz": 8.14, "highest_NQR_line_MHz": 1.74}, "Cu": {"Vzz_1e21_V_per_m2": 0.4, "asymmetry": 0.0, "Vzz_axis": "along c", "isotope": "63Cu", "quadrupole_coupling_size_MHz": 2.11, "highest_NQR_line_MHz": 1.05}}}, "ground_state": {"method": "r²SCAN", "program": "dft", "energy_above_hull_meV_per_atom": 56, "magnetic_order": "ferrimagnetic"}, "notes_on_the_results": {"notes": ["By Löwdin's projections, Cu's d orbitals hold 9.64 electrons, and dxy + dx²−y² − (dxz + dyz)/2 − dz² is 0.00, with z along the axis of Vzz. These counts move charge from anions to cations, so they compare only between sites with like neighbours, and to about 0.03 electron. A positive imbalance makes Vzz more positive, but uneven p orbitals, which aren't counted, often outweigh it.", "At Ti and Co, a coarser mesh of k-points may change the gradient by up to a quarter, or by 0.04 × 10²¹ V/m² where it is small."]}, "run_times": {"this_property": ["r²SCAN single point with electric field gradients, 5 runs (4 atoms, spin-polarised): from 81 s (17,576 k-points) to 5.1 min (7,056 k-points) on 16 vCPUs (Intel Xeon), summing to 21 min.", "r²SCAN single point (4 atoms, 3,630 k-points, spin-polarised): 21 min on 4 vCPUs (Intel Xeon).", "Together these used 7.0 vCPU-hours."]}}